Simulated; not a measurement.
{"formula": "BaPd6Au6", "space_group": "Immm", "property": "plasma frequency and Fermi velocity", "method": {"name": "r²SCAN", "program": "The DFT code and BoltzTraP2 26.3.1", "known_error": "In our tests on 28 metals, its plasma frequencies missed the measured ones by 13% in the median and were mostly too high, most of all in the magnets Fe and FeSn, at 1.7 and 2.6 times the measured."}, "notes": ["BoltzTraP2 interpolated the bands from 7480 irreducible k-points. The sums over the Fermi surface are at 300 K, without spin–orbit coupling. The plasma frequency is Drude's, unscreened. All electrons are taken to have one mean free path λ, which isn't calculated. Correlations that make electrons heavier are left out."], "values": {"plasma_frequency_eV": 4.13, "rms_fermi_velocity_1e5_m_per_s": 5.1, "resistivity_times_mean_free_path_1e-16_ohm_m2": 15.9, "lowest_plasma_frequency_eV": 3.89, "highest_plasma_frequency_eV": 4.41, "resistivity_times_mean_free_path_along_best_axis_1e-16_ohm_m2": 13.5, "resistivity_times_mean_free_path_along_worst_axis_1e-16_ohm_m2": 19.3}, "structure": {"cell": {"a": 5.432, "b": 9.336, "c": 9.346}, "sites": [["Ba", "2a", 0, 0, 0], ["Pd", "4h", 0, 0.2674, 0.5], ["Pd", "8k", 0.25, 0.25, 0.25], ["Au", "4g", 0, 0.3439, 0], ["Au", "4i", 0, 0, 0.3511], ["Au", "4j", 0.5, 0, 0.2196]], "relaxed_in": "r²SCAN", "starting_structure": "a calculated one from the Alexandria database"}, "ground_state": {"method": "r²SCAN", "program": "dft", "energy_above_hull_meV_per_atom": 69, "magnetic_order": "none"}, "notes_on_the_results": {"notes": ["The plasma frequency is 4.41 eV along a, 4.08 along c and 3.89 along b, with a root mean square of 4.13. On their own k-mesh, these sums have 0.46 states per eV and atom at the Fermi level.", "The resistivity times λ is 13.5 × 10⁻¹⁶ Ω m² along a, 15.8 along c and 19.3 along b, with a harmonic mean of 15.9."]}, "run_times": {"this_property": ["r²SCAN single point with band energies, 25 runs (13 atoms, 180 k-points): from 14 s (bands at 59 k-points) to 63 s (bands at 680 k-points) on 16 vCPUs, summing to 19 min.", "BoltzTraP2, band interpolation and Boltzmann transport, 5 runs (13 atoms, 7 bands): from 4 s (59 irreducible k-points) to 40 s (2,702 irreducible k-points) on 4 vCPUs (AMD EPYC), summing to 63 s.", "BoltzTraP2, band interpolation and Boltzmann transport (13 atoms, 7 bands, 7,480 irreducible k-points): 2.8 min on 32 vCPUs (Intel Xeon).", "Together these used 6.6 vCPU-hours."]}}